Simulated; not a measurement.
{"formula": "Zr2Co", "space_group": "Immm", "property": "relaxed structure and formation energy", "method": {"name": "r²SCAN", "program": "dft", "known_error": "On alloys and other crystals with few anions or none in our tests, it missed measured formation enthalpies by 0.05 eV per atom and volumes by 1.5% on average. Its competing phases and elements may have used any of our builds. Put on one zero, their energies agreed within 0.13 meV per atom in nine of ten, but about one magnetic run in fifty ended in another state."}, "notes": ["A learned potential took the relaxation's first steps, and DFT finished it. No distortion of lower symmetry was looked for, except any that an order of spins or orbitals brings, so the crystal may be unstable against one.", "The hull is built from a list of measured and predicted phases of these elements, in the same method. Most of those were relaxed by a learned potential and then loosely by DFT, which in a few left the potential's cell as it was.", "In our tests the cohesive energies of 22 transition metals missed by 0.4 eV per atom on average, and a compound carries its elements' errors in proportion.", "The states at the Fermi level are averaged over about 0.1 eV.", "A label such as Zr1 counts that element's sites, in the structure's order.", "The formation energy is relative to ω-Zr (lower in r²SCAN than its usual form) and ferromagnetic fcc Co (lower in r²SCAN than its usual form).", "r²SCAN puts the magnetic metals Cr, Fe and Co too low in energy beside many of their compounds, so one that has been made can seem unstable, most of all where that element is among its competing phases. In our tests, the formation energies of CoSb, Co₂P, Zr₂Co, HfCo₂, FeGe, FeSi and Cr₃Si lay about 0.1 to 0.2 eV per atom above measured ones, but those of Pt's alloys with Cr or Fe (CrPt₃, FePt, FePt₃ and Fe₃Pt) lay about as far below."], "values": {"formation_energy_eV_per_atom": -0.136, "energy_above_hull_meV_per_atom": 75, "cohesive_energy_eV_per_atom": 5.51, "band_gap_eV": 0.0, "states_at_fermi_level_per_eV_per_atom": 0.98, "unenhanced_sommerfeld_coefficient_mJ_per_K2_per_mol_of_atoms": 2.31, "density_g_per_cm3": 7.07, "volume_Å3_per_atom": 18.91, "magnetic_order": "none", "dimensions_of_bonding": 3, "is_polar": false, "nearest_neighbours_Å": {"Zr–Co": 2.47}, "neighbours": {"Zr1": "4 Co at 2.65 Å and 10 Zr at 3.00 to 3.55 Å", "Zr2": "4 Co (2 at 2.47 and 2 at 3.23 Å, the nearest two 84° apart) and 12 Zr (6 at 3.30, 2 at 3.55 and 4 at 3.56 Å)", "Co": "8 Zr (2 at 2.47, 4 at 2.65 and 2 at 3.23 Å) and 1 Co at 2.72 Å"}, "lowest_mixture_of_other_formulas": [{"formula": "ZrCo", "space_group": "Pm-3m", "share_of_atoms": 0.667, "formation_energy_eV_per_atom": -0.318, "structure_is_from": "the Materials Project"}, {"formula": "Zr", "share_of_atoms": 0.333}], "energy_above_that_mixture_meV_per_atom": 75}, "measured": ["Measured on Zr2Co (I4/mcm): Sommerfeld coefficient 9.33 mJ/(K² mol of atoms) (at a low temperature, by calorimetry).", "Measured on Zr2Co (I4/mcm): band gap 0 eV (a metal, no gap).", "Measured on CoZr2 (I4/mcm): formation enthalpy -79.19 kJ/mol (298 K, direct synthesis calorimetry).", "Measured on Zr2Co (I4/mcm): formation enthalpy -79.3 kJ/mol (by direct synthesis calorimetry).", "Measured on Zr2Co (I4/mcm): volume 18.62 Å³/atom (diffraction)."], "structure": {"cell": {"a": 3.305, "b": 6.109, "c": 11.241}, "sites": [["Zr", "4g", 0, 0.2544, 0], ["Zr", "4i", 0, 0, 0.2841], ["Co", "4j", 0.5, 0, 0.1212]], "relaxed_in": "r²SCAN", "before_relaxation": {"source": "a calculated one from the Alexandria database", "space_group": "Immm", "cell": {"a": 3.33, "b": 6.104, "c": 11.293}, "sites": [["Zr", "4g", 0, 0.2557, 0], ["Zr", "4i", 0, 0, 0.2864], ["Co", "4j", 0.5, 0, 0.1213]]}}, "notes_on_the_results": {"notes": ["Another structure of this formula, a measured one (COD 1524514) in space group I4/mcm, lies 23 meV per atom below the crystal. That structure has a formation energy of −0.160 eV per atom and 18.4 Å³ per atom, and is listed with 6 atoms in its primitive cell. On its own mesh of k-points, that structure's gap is zero in r²SCAN.", "No lower state came from starting with parallel or opposed spins."]}, "run_times": {"relaxation_and_ground_state": ["The learned potential PET-OMat, first guess at the structure, which DFT may not use (6 atoms): 7 s on 4 vCPUs (AMD EPYC).", "r²SCAN single point, 8 runs (6 atoms): from 14 s (432 k-points, light settings) to 39 s (432 k-points, spin-polarised, light settings) on 4 vCPUs (Intel Xeon), summing to 3.3 min.", "r²SCAN single point, 4 runs (12 atoms, spin-polarised, light settings): from 9 s to 34 s (both of those: 240 k-points) on 16 vCPUs, summing to 92 s.", "r²SCAN relaxation (6 atoms, 432 k-points, 6 steps): 8 s on 16 vCPUs (Intel Xeon).", "r²SCAN single point with band energies (6 atoms, 432 k-points, bands at 313 k-points): 10 s on 16 vCPUs (Intel Xeon).", "Together these used 43 vCPU-minutes."]}}